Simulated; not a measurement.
{"formula": "Ba4RhAg2", "space_group": "C2/m", "property": "orbital make-up of the electronic states", "method": {"name": "r²SCAN, with Löwdin's projections of the states", "program": "our DFT code", "known_error": "In our tests on 61 crystals, our DFT code and VASP agreed within 0.05 eV on a centre and 1 point on a share nine times in ten, but another choice of orbitals often changes a share by 10 to 60% of itself, and typically moves a centre by 0.1 eV, or by 0.3 for an early metal's d and 0.7 for a metal's p."}, "notes": ["Our DFT code projects the states on free atoms' orbitals, made orthogonal by Löwdin's method, and our own script averages over energy, so counts and shares are approximate.", "A shell's centre is the mean energy of the middle 80% of its filled states, over all its element's atoms, and its marks are the means around their 10% and 90% points. Its count includes its share of the bonds, so a formally empty shell has one too.", "Energies are from the Fermi level, and states are counted down to −12 eV, or −17 for Ba 5p. A shell may have gaps between its marks, so its centre is a mean and needn't be a level. Weight in a distant band can pull a mark far out, and the centre too.", "Densities of states are of both spins, and are converged to about 5%, except beside narrow peaks and in dips. Those at the Fermi level are averaged over about 0.1 eV, so beside a steep edge they take in its tail.", "The rest of the states lies in shells that aren't named, such as most elements' outer s, or in no orbital, as between the atoms. Most metals' empty p shells aren't projected on, so their neighbours' counts and shares take in part of that weight.", "The empty d shell of Ba is projected on for the shares, and not for the counts.", "The d shell of Ba is wide enough to take in part of the neighbours' states, so its weight at the Fermi level can be too high.", "These states are calculated without spin–orbit coupling, which would split Ba 5p."], "values": {"filled_shells": {"Ba 5p": {"electrons_per_atom": 6.0, "centre_eV": -14.1, "lower_mark_eV": -14.4, "upper_mark_eV": -13.8}, "Rh 4d": {"electrons_per_atom": 9.1, "centre_eV": -1.63, "lower_mark_eV": -1.9, "upper_mark_eV": -1.3}, "Ag 4d": {"electrons_per_atom": 9.9, "centre_eV": -4.86, "lower_mark_eV": -5.4, "upper_mark_eV": -4.3}}, "states_at_the_fermi_level_per_eV_per_atom": 0.57, "mean_states_per_eV_per_atom_in_ranges_from_the_fermi_level": {"−1.5 to 0 eV": 0.77, "−0.3 to 0 eV": 0.63, "0 to 0.3 eV": 0.55, "0 to 1.5 eV": 1.05}, "shares_at_the_fermi_level_percent": {"Ba 5d": 62, "Rh 4d": 3, "Ag 4d": 1, "the rest": 34}, "states_at_the_fermi_level_per_eV_per_atom_of_its_element": {"Ba 5d": 0.61, "Rh 4d": 0.14, "Ag 4d": 0.021}}, "structure": {"cell": {"a": 16.801, "b": 4.72, "c": 6.996, "beta": 101.66}, "sites": [["Ba", "4i", 0.1474, 0, 0.8167], ["Ba", "4i", 0.4192, 0, 0.7409], ["Rh", "2a", 0, 0, 0], ["Ag", "4i", 0.2394, 0, 0.3791]], "relaxed_in": "r²SCAN", "starting_structure": "a calculated one from the Alexandria database"}, "ground_state": {"method": "r²SCAN", "program": "our DFT code", "energy_above_hull_meV_per_atom": 33, "magnetic_order": "none"}, "notes_on_the_results": {"notes": ["Within 1.5 eV of the Fermi level the density of states, per eV and atom and averaged over about 0.1 eV, is highest (2.28) at the lower end of that range. Within 1.5 eV of the Fermi level it is lowest (0.16) at −0.80 eV."]}, "run_times": {"this_property": ["Our DFT code, r²SCAN single point with density of states, 4 runs (7 atoms, 2,250-point k-mesh for the density of states, spin-polarised): from 2.5 min (320 k-points) to 5.7 min (1,152 k-points) on 16 vCPUs (AMD EPYC), summing to 16 min.", "Of these, the runs added for the analysis of the shells (methods run: r²SCAN) used 2.2 vCPU-hours.", "Of these, the runs added for the analysis of the Fermi level (methods run: r²SCAN) used 2.1 vCPU-hours.", "A calculation may also rest on runs that weren't added for it."]}}